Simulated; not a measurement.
{"material": "amorphous SiO₂/largely crystalline HfO₂ with an oxide layer of Be, at 10.9×10¹⁴ cations/cm²", "family": "thinner and thicker dipole layers between amorphous silica and largely crystalline hafnia", "design": {"dopant": "Be", "codopant": null, "share": 50, "cations": 12}, "added_cations_1e14_per_cm2": {"Be": 10.88}, "method": "Learned potentials made this structure. NEP89 quenched the two films, and PET-MAD relaxed them, and then, with every mass set to 25 u, melted the middle of the stack at 5000 K, held it at 3200 K for 4.5 ps, cooled it to 1400 K in 9 ps and then to 100 K, and relaxed it. r²SCAN at 500 eV (PAW, Γ point, dipole correction) then relaxed it for up to 12 steps, towards 0.12 eV/Å. Atoms tagged 0 stayed where the potentials put them, and those tagged 2 moved as one body. The undoped stacks' and crystalline oxides' values were calculated beforehand in the DFT code, with the same PAW files. A threshold shift is the vacuum step of a blank, which is the same stack with a layer of HfO₂, less this stack's. The blank's layer has as many cations as this one. What HSE06 adds to the blank is taken from a blank with eight. No cell was tested for whether bonds still join the silica to the hafnia.", "check_against_measurements": "At this dose the method failed its check. With La, Al and Y, mean shifts from the blank were 0.37 V off, where predicting no shift gives 0.29, though the three came out in the measured order. From the stack with no layer, which wasn't the check's zero, they were 0.20 V off. The measured values were interpolated or scaled from other doses, and the other elements and quantities are unchecked at this one. No measured shift was compared for Be.", "limits": "There is no silicon channel, gate metal or fixed charge, and the layer was put at the interface by hand. The potentials have no explicit long-range electrostatics. PET-MAD's energies favour large dipoles more than r²SCAN's do, so it probably exaggerates differences between layers. The slab's free faces can set its gap. The melt's height is fixed by an assumed volume for each oxide, which the added thickness mostly repeats.", "note": "This is one small glass. Its step scatters from glass to glass by 0.6 to 1.2 V, depending on the layer, so only the mean of many is a prediction. A state's shares are as the DFT code divides it among the atoms, and another division would give other shares.", "zero_of_the_shifts": "The blank only adds HfO₂ to HfO₂, which should shift nothing, yet its vacuum step lies 0.41 ± 0.05 V from that of the stack with no layer, for an unknown cause. So the zero of these shifts is unsure by about that much, and those from the blank were mostly more negative than the measured ones. This layer's mean shift is negative from the blank and positive from the stack with no layer, so the calculation doesn't show which way it moves a threshold.", "threshold_shift_of_all_cells_V": {"mean": -0.054, "standard_error": 0.084, "cells": 128, "mean_from_the_stack_with_no_layer": 0.356}, "r2SCAN": {"vacuum_step_hafnia_less_silica_eV": -2.982, "slab_gap_eV": 3.283, "highest_filled_state_shares": {"O": 0.95, "Si": 0.03, "Hf": 0.0, "Be": 0.02}, "lowest_empty_state_shares": {"O": 0.39, "Si": 0.0, "Hf": 0.61, "Be": 0.0}, "threshold_shift_V": 1.143, "largest_force_left_eV_per_angstrom": 0.119, "dopants": {"Be": {"effective_coordination_number": 3.11, "oxygen_bond_angstrom": 1.577, "share_of_its_oxygens_on_Si": 0.54, "share_of_its_oxygens_on_Hf": 0.43}}, "Si_O_Si_bridges": 37, "oxygens_on_one_Si": 22, "O_O_bonds": 0}, "structure_from_the_learned_potentials": {"cell_angstrom": [10.5, 10.5, 28.0], "elements": "O O O O O Si Si O O O O O O O Si O O Si O O O Si Si Si Si O O Si O O O Si O Si O O O O O O O Si O O O Si O Si O O Si Si O O Si O Si O O Si Si O O O Si O Si O O Si O Si O O O O Hf Hf O Hf Hf O O O O O O O O Hf O O Hf Hf O Hf O Hf Hf O O O Hf O Hf Hf O Hf O Hf O O O O Hf O Hf Hf O Hf O Hf O Hf O O O O O O O O O O O O O O O Hf Hf Hf O O O O Be O Be O O O O Be O Be O O Be O Be Be Be Be Be Be Be O", "tags": "000100001100000111100001011101001111100100100110101111101101001110011110211212212211111222212122211111211222112122121222111211122212112221212112111111111111111111111111", "positions_angstrom": [[8.595, 2.858, 5.162], [7.49, 2.323, 7.473], [4.572, 2.184, 7.757], [6.652, 7.399, 10.971], [8.938, 7.068, 8.414], [7.246, 3.088, 6.064], [4.482, 1.883, 6.168], [7.182, 4.684, 6.346], [6.468, 3.153, 12.674], [4.586, 10.191, 9.776], [0.291, 10.341, 7.827], [3.583, 8.041, 5.711], [9.866, 8.601, 6.121], [5.073, 6.066, 6.275], [10.054, 2.414, 5.765], [9.419, 3.607, 11.812], [2.75, 6.341, 16.288], [3.9, 2.832, 9.127], [3.561, 0.889, 11.806], [5.875, 2.416, 5.484], [7.478, 7.368, 6.312], [3.532, 6.531, 6.315], [8.811, 2.454, 8.395], [3.242, 7.403, 11.739], [6.568, 6.095, 6.849], [8.831, 3.771, 9.272], [2.641, 1.976, 9.506], [2.937, 4.799, 15.701], [2.935, 6.519, 7.835], [10.458, 8.193, 14.459], [10.207, 0.818, 5.427], [3.209, 9.513, 6.298], [3.653, 4.447, 9.405], [9.327, 8.116, 15.601], [0.762, 10.059, 12.737], [10.062, 1.393, 16.571], [8.968, 1.156, 9.318], [2.65, 5.409, 5.501], [6.499, 6.269, 8.47], [5.117, 2.366, 10.318], [4.184, 0.282, 5.923], [2.167, 3.931, 6.042], [0.959, 5.794, 9.422], [8.343, 9.506, 7.94], [10.048, 2.59, 7.375], [7.2, 6.256, 9.959], [6.185, 0.442, 11.774], [9.527, 10.202, 8.837], [6.931, 4.758, 10.677], [0.786, 3.398, 5.339], [1.252, 8.793, 13.656], [6.433, 10.49, 13.316], [9.945, 9.469, 10.211], [3.174, 7.953, 10.212], [8.553, 4.357, 10.737], [2.064, 4.099, 7.676], [3.163, 9.416, 9.502], [3.41, 5.836, 11.778], [1.741, 9.798, 5.703], [7.186, 2.712, 13.992], [8.673, 8.107, 7.145], [3.147, 9.31, 7.901], [8.888, 5.985, 10.458], [10.426, 2.061, 13.772], [6.11, 7.657, 12.504], [3.262, 2.797, 5.637], [2.335, 5.307, 8.747], [1.929, 10.166, 10.284], [6.906, 8.923, 13.218], [4.882, 0.787, 10.903], [6.146, 6.307, 13.411], [0.245, 10.005, 6.237], [3.92, 2.731, 22.771], [3.872, 3.322, 12.454], [4.989, 2.645, 19.043], [1.478, 2.73, 22.831], [6.403, 9.766, 17.437], [2.628, 4.48, 22.406], [9.128, 7.979, 20.817], [0.698, 1.114, 18.318], [0.039, 6.229, 21.307], [9.168, 9.734, 22.767], [4.973, 5.969, 18.87], [1.803, 5.112, 18.378], [2.343, 9.152, 14.784], [5.197, 9.949, 19.086], [2.367, 0.368, 17.321], [9.168, 2.734, 22.77], [6.726, 2.732, 22.824], [2.627, 0.979, 22.405], [6.408, 0.982, 21.006], [8.495, 9.477, 15.927], [7.874, 4.481, 22.398], [3.368, 4.124, 18.793], [1.478, 9.728, 22.83], [0.041, 2.731, 21.301], [9.13, 0.988, 20.813], [8.755, 4.15, 18.768], [3.814, 0.89, 18.671], [10.018, 7.816, 17.085], [4.878, 1.058, 16.954], [0.123, 9.951, 19.148], [2.627, 7.978, 22.407], [4.544, 8.132, 12.435], [1.296, 6.905, 17.82], [5.289, 6.232, 21.297], [6.403, 4.482, 21.007], [7.874, 7.98, 22.399], [10.285, 2.778, 19.153], [10.273, 3.108, 15.407], [3.88, 0.982, 20.819], [5.125, 0.152, 14.236], [6.727, 6.232, 22.823], [3.92, 9.734, 22.777], [8.694, 7.88, 18.813], [3.879, 7.986, 20.82], [4.428, 7.25, 17.262], [7.877, 0.982, 22.397], [1.156, 0.98, 21.015], [0.043, 9.729, 21.3], [6.352, 3.221, 15.362], [6.243, 2.556, 17.323], [2.368, 2.354, 18.936], [5.29, 2.731, 21.298], [7.86, 6.062, 19.193], [10.329, 6.521, 19.201], [7.698, 2.381, 18.88], [1.154, 4.482, 21.02], [1.48, 6.229, 22.838], [3.923, 6.232, 22.774], [6.74, 7.762, 17.801], [6.728, 9.732, 22.825], [7.521, 1.099, 13.948], [2.825, 7.954, 18.255], [9.125, 4.487, 20.814], [3.876, 4.485, 20.817], [9.168, 6.231, 22.778], [7.381, 0.994, 16.759], [1.156, 7.976, 21.018], [3.518, 0.106, 15.38], [5.289, 9.732, 21.301], [7.482, 5.15, 15.696], [4.775, 9.003, 16.419], [6.405, 7.982, 21.008], [2.514, 1.357, 14.158], [8.482, 3.704, 14.435], [3.545, 4.749, 12.765], [1.343, 1.956, 11.884], [6.504, 5.934, 18.458], [3.822, 3.959, 16.801], [8.409, 6.822, 15.337], [9.257, 4.387, 16.784], [6.878, 4.549, 17.609], [3.067, 2.03, 12.759], [5.594, 6.078, 15.894], [5.264, 3.228, 11.757], [1.482, 4.122, 15.435], [1.872, 7.772, 12.57], [10.009, 6.351, 9.308], [7.923, 9.924, 18.902], [5.093, 5.94, 14.446], [8.738, 0.469, 16.26], [0.633, 9.782, 11.074], [1.131, 1.088, 13.259], [8.096, 0.902, 19.522], [2.231, 1.224, 10.75], [10.494, 2.652, 12.282], [3.755, 5.114, 14.311]]}, "structure_after_r2SCAN": {"cell_angstrom": [10.5, 10.5, 28.0], "elements": "O O O O O Si Si O O O O O O O Si O O Si O O O Si Si Si Si O O Si O O O Si O Si O O O O O O O Si O O O Si O Si O O Si Si O O Si O Si O O Si Si O O O Si O Si O O Si O Si O O O O Hf Hf O Hf Hf O O O O O O O O Hf O O Hf Hf O Hf O Hf Hf O O O Hf O Hf Hf O Hf O Hf O O O O Hf O Hf Hf O Hf O Hf O Hf O O O O O O O O O O O O O O O Hf Hf Hf O O O O Be O Be O O O O Be O Be O O Be O Be Be Be Be Be Be Be O", "tags": "000100001100000111100001011101001111100100100110101111101101001110011110211212212211111222212122211111211222112122121222111211122212112221212112111111111111111111111111", "positions_angstrom": [[8.595, 2.858, 5.162], [7.49, 2.323, 7.473], [4.572, 2.184, 7.757], [6.587, 7.381, 10.998], [8.938, 7.068, 8.414], [7.246, 3.088, 6.064], [4.482, 1.883, 6.168], [7.182, 4.684, 6.346], [6.367, 3.108, 12.523], [4.561, 10.198, 9.767], [0.291, 10.341, 7.827], [3.583, 8.041, 5.711], [9.866, 8.601, 6.121], [5.073, 6.066, 6.275], [10.054, 2.414, 5.765], [9.385, 3.673, 11.789], [2.523, 6.456, 16.126], [3.863, 2.843, 9.082], [3.523, 0.916, 11.769], [5.875, 2.416, 5.484], [7.478, 7.368, 6.312], [3.532, 6.531, 6.315], [8.811, 2.454, 8.395], [3.11, 7.401, 11.726], [6.568, 6.095, 6.849], [8.825, 3.788, 9.25], [2.593, 2.001, 9.448], [2.731, 4.909, 15.568], [2.935, 6.519, 7.835], [10.238, 8.32, 14.307], [10.207, 0.818, 5.427], [3.209, 9.513, 6.298], [3.655, 4.453, 9.404], [9.091, 8.288, 15.436], [0.664, 10.154, 12.66], [9.766, 1.536, 16.381], [8.988, 1.164, 9.328], [2.65, 5.409, 5.501], [6.499, 6.269, 8.47], [5.066, 2.372, 10.279], [4.184, 0.282, 5.923], [2.167, 3.931, 6.042], [0.955, 5.807, 9.414], [8.343, 9.506, 7.94], [10.048, 2.59, 7.375], [7.181, 6.275, 9.954], [6.139, 0.42, 11.752], [9.527, 10.202, 8.837], [6.904, 4.774, 10.646], [0.786, 3.398, 5.339], [1.092, 8.878, 13.583], [6.34, 10.497, 13.3], [9.917, 9.44, 10.199], [3.16, 7.998, 10.229], [8.522, 4.391, 10.696], [2.064, 4.099, 7.676], [3.137, 9.441, 9.488], [3.143, 5.827, 11.681], [1.741, 9.798, 5.703], [7.028, 2.759, 13.882], [8.673, 8.107, 7.145], [3.147, 9.31, 7.901], [8.861, 6.018, 10.459], [10.328, 2.126, 13.672], [6.05, 7.61, 12.525], [3.262, 2.797, 5.637], [2.335, 5.307, 8.747], [1.892, 10.196, 10.25], [6.788, 8.911, 13.235], [4.849, 0.807, 10.875], [6.139, 6.234, 13.452], [0.245, 10.005, 6.237], [3.639, 2.878, 22.588], [3.776, 3.366, 12.382], [4.706, 2.788, 18.889], [1.198, 2.878, 22.649], [6.173, 9.916, 17.281], [2.347, 4.627, 22.223], [8.847, 8.127, 20.634], [0.408, 1.228, 18.105], [-0.241, 6.376, 21.124], [8.888, 9.882, 22.584], [4.774, 6.145, 18.737], [1.521, 5.223, 18.166], [2.132, 9.232, 14.752], [4.93, 10.093, 18.921], [2.098, 0.478, 17.167], [8.887, 2.881, 22.587], [6.446, 2.879, 22.641], [2.346, 1.127, 22.222], [6.127, 1.129, 20.823], [8.234, 9.634, 15.742], [7.593, 4.628, 22.216], [3.053, 4.225, 18.644], [1.198, 9.875, 22.647], [-0.24, 2.879, 21.118], [8.85, 1.135, 20.631], [8.504, 4.307, 18.554], [3.539, 1.018, 18.502], [9.784, 8.014, 16.918], [4.583, 1.232, 16.795], [-0.162, 10.088, 18.968], [2.346, 8.126, 22.224], [4.446, 7.962, 12.54], [1.029, 7.029, 17.604], [5.008, 6.379, 21.114], [6.123, 4.629, 20.824], [7.594, 8.128, 22.216], [10.006, 2.902, 18.966], [10.06, 3.239, 15.246], [3.599, 1.129, 20.637], [5.028, 0.188, 14.2], [6.447, 6.38, 22.64], [3.64, 9.881, 22.594], [8.455, 8.046, 18.625], [3.598, 8.133, 20.637], [4.164, 7.384, 17.151], [7.596, 1.129, 22.214], [0.875, 1.128, 20.833], [-0.238, 9.876, 21.118], [6.135, 3.339, 15.179], [5.955, 2.737, 17.152], [2.075, 2.48, 18.751], [5.009, 2.879, 21.115], [7.637, 6.204, 19.004], [10.093, 6.681, 19.019], [7.418, 2.545, 18.705], [0.873, 4.63, 20.837], [1.2, 6.376, 22.655], [3.642, 6.379, 22.591], [6.546, 7.925, 17.632], [6.447, 9.88, 22.642], [7.424, 1.144, 13.942], [2.53, 8.063, 18.111], [8.844, 4.635, 20.632], [3.596, 4.633, 20.634], [8.888, 6.378, 22.596], [7.09, 1.16, 16.598], [0.875, 8.123, 20.835], [3.347, 0.195, 15.278], [5.008, 9.88, 21.118], [7.232, 5.319, 15.446], [4.521, 9.135, 16.331], [6.124, 8.13, 20.825], [2.396, 1.445, 14.055], [8.296, 3.781, 14.284], [3.363, 4.764, 12.668], [1.305, 2.016, 11.807], [6.29, 6.094, 18.258], [3.624, 4.088, 16.679], [8.197, 6.975, 15.205], [9.03, 4.556, 16.59], [6.638, 4.717, 17.395], [2.957, 2.08, 12.649], [5.32, 6.242, 15.795], [5.146, 3.256, 11.661], [1.293, 4.209, 15.3], [1.748, 7.849, 12.526], [10.009, 6.372, 9.303], [7.663, 10.095, 18.744], [4.874, 6.042, 14.353], [8.412, 0.661, 15.962], [0.597, 9.814, 11.032], [1.033, 1.161, 13.178], [7.847, 1.077, 19.326], [2.179, 1.252, 10.677], [10.457, 2.708, 12.19], [3.564, 5.203, 14.187]]}, "run_times": ["melt and quench of 2 cells with the learned potential PET-MAD, 64 runs (168 atoms): 2,757 to 4,748 s each on 4 vCPUs (AMD EPYC, Intel Xeon).", "r²SCAN relaxation, 128 runs (168 atoms): 110 to 756 s each on 16 vCPUs (AMD EPYC, Intel Xeon).", "HSE06 single point, 4 runs (168 atoms): 396 to 638 s each on 16 vCPUs (AMD EPYC, Intel Xeon)."]}